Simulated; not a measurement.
{"formula": "Cs2ZnGe3Te8", "space_group": "P2_12_12_1", "property": "the band gap in the modified Becke–Johnson potential, a semilocal stand-in for a hybrid", "method": {"name": "the mBJ potential, starting from the crystal as relaxed in r²SCAN+rVV10", "program": "VASP 6.6.1", "run_in": "mBJ", "in_general": "Tran and Blaha's potential (2009) is made for gaps. It is self-consistent on the ground state's structure and magnetic order, without spin–orbit coupling. In our tests against measured gaps, it erred by 0.2 eV without bias for 29 common s–p semiconductors, where r²SCAN was 0.55 too low. mBJ averaged 0.7 too low for wide-gap insulators, 0.4 for empty d shells and 1.3 for copper(I). Open d shells can be far off. VASP gives the potential and its levels, and our own scripts find the band edges.", "caveats": ["The authors of mBJ fitted its two parameters to the measured band gaps of 23 solids, and this crystal may have been among them."]}, "structure": {"cell": {"a": 8.167, "b": 13.139, "c": 18.851}, "sites": [["Cs", "4a", 0.2468, 0.1125, 0.4496], ["Cs", "4a", 0.2441, 0.8185, 0.3498], ["Zn", "4a", 0.0108, 0.0013, 0.1546], ["Ge", "4a", 0.0025, 0.5132, 0.8475], ["Ge", "4a", 0.2345, 0.5695, 0.5183], ["Ge", "4a", 0.2429, 0.5585, 0.1755], ["Te", "4a", 0.0082, 0.8827, 0.5462], ["Te", "4a", 0.0128, 0.8873, 0.7615], ["Te", "4a", 0.021, 0.1212, 0.2679], ["Te", "4a", 0.0307, 0.1238, 0.0428], ["Te", "4a", 0.238, 0.3732, 0.5445], ["Te", "4a", 0.2403, 0.3745, 0.3427], ["Te", "4a", 0.2454, 0.1335, 0.6527], ["Te", "4a", 0.2489, 0.3625, 0.1494]], "relaxed_in": "r²SCAN+rVV10", "starting_structure": "a measured one from the Crystallography Open Database"}, "values": {"band_gap_in_mBJ_in_eV": 0.98, "excess_of_the_least_direct_gap_over_the_band_gap_in_mBJ_in_eV": 0.02}, "notes_on_the_results": {"notes": ["Band gap in mBJ, by VASP, on the structure that r²SCAN+rVV10 gave: 0.98 eV, indirect, from Γ to a point near k = (0, 0.37, 0). At their nearest, the two edges' k-points lie 0.18 Å⁻¹ apart. The least direct gap is 0.99 eV, at a point near k = (0, 0.3, 0). Here k is in the reciprocal axes of the conventional cell.", "The potential's strength c, which follows from the cell's mean of |∇ρ|/ρ, is 1.23. Becke and Johnson's own potential has c = 1.", "Band gap in r²SCAN+rVV10 itself, by our DFT code in the ground state: 0.72 eV, indirect, from Γ to a point near k = (0, 0.33, 0)."]}, "run_times": {"this_calculation": ["VASP, mBJ ground state and band-edge search (56 atoms, 12 k-points): 5.3 h on 60 vCPUs (AMD EPYC)."]}}